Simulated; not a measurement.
{"formula": "C14H22O8P2S2", "space_group": "P-1", "property": "relaxed structure and formation energy", "method": {"name": "r²SCAN+rVV10", "program": "dft", "known_error": "On molecular and organic crystals with hydrogen in our tests, none with a Hubbard U, it put 14 formation energies 0.1 eV per atom below their measured enthalpies, and made volumes 5% too small, on average. Its competing phases and elements may have used any of our builds. Put on one zero, their energies agreed within 0.13 meV per atom in nine of ten, but about one magnetic run in fifty ended in another state."}, "notes": ["The hull is built from a list of measured and predicted phases of these elements, in the same method. Most of those were relaxed by a learned potential and then loosely by DFT, which in a few left the potential's cell as it was.", "The formation energy leaves out zero-point energy, which matters with so much hydrogen.", "The cohesive energy is relative to free atoms, and not to free molecules.", "An organic compound can lie far above the hull and still keep, since its bonds change only over high barriers.", "The groups are judged by their atoms' distances, and leave out bonds to metals.", "A label such as C1 counts that element's sites, in the structure's order.", "Our list of phases has no other structure of this formula, so none was compared.", "In a crystal of molecules, the gap in r²SCAN+rVV10 was typically 35 to 45% narrower than by G₀W₀ in our tests."], "structure": {"cell": {"a": 6.693, "b": 8.678, "c": 8.713, "alpha": 73.9, "beta": 72.38, "gamma": 76.18}, "sites": [["C", "2i", 0.0293, 0.0468, 0.0434], ["C", "2i", 0.107, 0.9293, 0.8005], ["C", "2i", 0.2182, 0.114, 0.9708], ["C", "2i", 0.2368, 0.6516, 0.171], ["C", "2i", 0.2919, -0.0054, 0.737], ["C", "2i", 0.3019, 0.4173, 0.4392], ["C", "2i", 0.3469, 0.0876, 0.8215], ["H", "2i", 0.0892, 0.6153, 0.1771], ["H", "2i", 0.2033, -0.0003, 0.4044], ["H", "2i", 0.1512, 0.38, 0.4554], ["H", "2i", 0.1783, 0.5683, 0.7894], ["H", "2i", 0.2124, 0.7289, 0.2571], ["H", "2i", 0.2616, 0.1886, 0.0324], ["H", "2i", 0.3074, 0.7119, 0.045], ["H", "2i", 0.2809, 0.5218, 0.4924], ["H", "2i", 0.3952, 0.9738, 0.6196], ["H", "2i", 0.4106, 0.3156, 0.4916], ["H", "2i", 0.4898, 0.1411, 0.7672], ["P", "2i", 0.0473, 0.8172, 0.6797], ["O", "2i", 0.0316, 0.64, 0.7803], ["O", "2i", 0.1863, 0.1157, 0.3352], ["O", "2i", 0.2101, 0.828, 0.5164], ["O", "2i", 0.3805, 0.4602, 0.7902], ["S", "2i", 0.4226, 0.4726, 0.2225]], "relaxed_in": "r²SCAN+rVV10", "before_relaxation": {"source": "a measured one from the Crystallography Open Database", "space_group": "P-1", "cell": {"a": 6.961, "b": 8.521, "c": 9.134, "alpha": 75.58, "beta": 71.59, "gamma": 74.49}, "sites": [["C", "2i", 0.0243, 0.0455, 0.0434], ["C", "2i", 0.1081, 0.9369, 0.8035], ["C", "2i", 0.2021, 0.1161, 0.9788], ["C", "2i", 0.232, 0.6361, 0.1808], ["C", "2i", 0.2794, 0.0045, 0.7473], ["C", "2i", 0.3083, 0.4109, 0.4287], ["C", "2i", 0.3256, 0.0941, 0.8357], ["H", "2i", 0.1023, 0.6075, 0.1942], ["H", "2i", 0.172, 0.013, 0.37], ["H", "2i", 0.176, 0.3829, 0.4506], ["H", "2i", 0.18, 0.615, 0.786], ["H", "2i", 0.2128, 0.7115, 0.2492], ["H", "2i", 0.2337, 0.178, 0.0355], ["H", "2i", 0.2823, 0.6877, 0.0739], ["H", "2i", 0.2917, 0.5058, 0.4737], ["H", "2i", 0.3667, 0.9907, 0.6485], ["H", "2i", 0.3996, 0.319, 0.4734], ["H", "2i", 0.4435, 0.1393, 0.7951], ["P", "2i", 0.0581, 0.8277, 0.6798], ["O", "2i", 0.0621, 0.6477, 0.7617], ["O", "2i", 0.1648, 0.1066, 0.3314], ["O", "2i", 0.2164, 0.8436, 0.5249], ["O", "2i", 0.3977, 0.4802, 0.7984], ["S", "2i", 0.4124, 0.456, 0.2267]]}}, "values": {"formation_energy_eV_per_atom": -0.519, "energy_above_hull_meV_per_atom": 136, "cohesive_energy_eV_per_atom": 4.59, "band_gap_eV": 3.2, "gap_is_direct": false, "least_direct_gap_eV": 3.28, "density_g_per_cm3": 1.62, "volume_Å3_per_atom": 9.52, "magnetic_order": "none", "covalent_groups_of_non_metals_per_formula_unit": {"C10H10O6P2": 1, "C2H6OS": 2}, "dimensions_of_bonding": 0, "is_polar": false, "nearest_neighbours_Å": {"H–O": 1.02, "C–H": 1.08, "C–C": 1.37, "P–O": 1.5, "O–S": 1.53}, "neighbours": {"C1": "3 C (1 at 1.42 and 2 at 1.43 Å)", "C2": "2 C at 1.38 and 1.43 Å (120° apart) and 1 P at 1.79 Å", "C3, C5 and C7": "1 H at 1.08 Å and 2 C at 1.37 to 1.42 Å (C–C–C 120 to 121°)", "C4 and C6": "3 H at 1.09 Å and 1 S at 1.79 Å", "H1, H3, H5, H6, H7, H8, H9, H10 and H11": "1 C at 1.08 to 1.09 Å", "H2": "1 O at 1.02 Å, facing 1 O at 1.54 Å (O–H···O 175°)", "H4": "1 O at 1.04 Å, facing 1 O at 1.45 Å (O–H···O 174°)", "P": "3 O (1 at 1.50, 1 at 1.55 and 1 at 1.56 Å) and 1 C at 1.79 Å", "O1 and O2": "1 H at 1.02 to 1.04 Å and 1 P at 1.55 to 1.56 Å", "O3": "1 P at 1.50 Å", "O4": "1 H at 1.45 Å (bonded to another atom) and 1 S at 1.53 Å", "S": "1 O at 1.53 Å and 2 C at 1.79 Å"}, "lowest_mixture_of_other_formulas": [{"formula": "CH4", "space_group": "I-43m", "share_of_atoms": 0.417, "formation_energy_eV_per_atom": -0.258, "structure_is_from": "the Materials Project"}, {"formula": "H3PO4", "space_group": "P2_1/c", "share_of_atoms": 0.333, "formation_energy_eV_per_atom": -1.641, "structure_is_from": "the Materials Project"}, {"formula": "C", "share_of_atoms": 0.208}, {"formula": "S", "share_of_atoms": 0.042}], "energy_above_that_mixture_meV_per_atom": 136}, "measured": ["The calculation began from the structure of COD 4508211 (Crystal Growth & Design, 2013, doi:10.1021/cg400859e).", "Measured: volume 10.15 Å³/atom (295 K, diffraction)."], "notes_on_the_results": {"notes": ["DFT reaches this structure both by itself and after a learned potential has taken the relaxation's first steps. No distortion of lower symmetry was looked for, except any that an order of spins or orbitals brings, so the crystal may be unstable against one.", "Its volume ends 6% smaller than in the measured structure from which it began. The calculation leaves out thermal and zero-point expansion.", "The strongest bonds, judged by their lengths, form separate C₁₀H₁₀P₂O₆ and C₂H₆OS groups, and the shortest contact between those is H–O at 1.45 Å. Between atoms other than H it is O–O at 2.49 Å.", "The formation energy is relative to graphite, H₂ molecules, black P (measured enthalpies usually start from red P or else from white P, which lies higher), O₂ molecules and orthorhombic S₈.", "No moments survive from a start with parallel spins.", "The band gap is indirect, from Γ to the zone-boundary point k = (0.5, 0, 0). The least direct gap lies at the zone-boundary point k = (0, 0, 0.5). Here k is in the reciprocal axes of the conventional cell."]}, "run_times": {"relaxation_and_ground_state": ["The learned potential PET-MAD, first guess at the structure, which DFT may not use (48 atoms): 21 s on 4 vCPUs (Intel Xeon).", "r²SCAN+rVV10 single point, 2 runs (48 atoms, 24 k-points, spin-polarised): 16 to 18 s each on 16 vCPUs (AMD EPYC).", "r²SCAN+rVV10 relaxation, 4 runs (48 atoms): from 11 s (24 k-points, 2 steps) to 30 s (24 k-points, 15 steps) on 16 vCPUs (AMD EPYC), summing to 84 s.", "r²SCAN+rVV10 single point with band energies, 2 runs (48 atoms, 24 k-points): 11 s (bands at 37 k-points) and 17 s (bands at 93 k-points) on 16 vCPUs (AMD EPYC).", "Together these used 40 vCPU-minutes."]}}